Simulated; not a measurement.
{"formula": "MgAl3", "space_group": "P6_3/mmc", "property": "plasma frequency and Fermi velocity", "method": {"name": "r²SCAN", "program": "The DFT code and BoltzTraP2 26.3.1", "known_error": "In our tests on 28 metals, its plasma frequencies missed the measured ones by 13% in the median and were mostly too high, most of all in the magnets Fe and FeSn, at 1.7 and 2.6 times the measured."}, "notes": ["BoltzTraP2 interpolated the bands from 1920 irreducible k-points. The sums over the Fermi surface are at 300 K, without spin–orbit coupling. The plasma frequency is Drude's, unscreened. All electrons are taken to have one mean free path λ, which isn't calculated. Correlations that make electrons heavier are left out."], "structure": {"cell": {"a": 5.817, "c": 4.723}, "sites": [["Mg", "2c", "1/3", "2/3", 0.25], ["Al", "6h", 0.8389, 0.6778, 0.25]], "relaxed_in": "r²SCAN", "starting_structure": "a calculated one from the Materials Project"}, "values": {"plasma_frequency_eV": 8.66, "rms_fermi_velocity_1e5_m_per_s": 11.6, "resistivity_times_mean_free_path_1e-16_ohm_m2": 7.97, "lowest_plasma_frequency_eV": 8.37, "highest_plasma_frequency_eV": 9.2, "resistivity_times_mean_free_path_along_best_axis_1e-16_ohm_m2": 7.03, "resistivity_times_mean_free_path_along_worst_axis_1e-16_ohm_m2": 8.55}, "ground_state": {"method": "r²SCAN", "program": "dft", "energy_above_hull_meV_per_atom": 39, "magnetic_order": "none"}, "notes_on_the_results": {"notes": ["The plasma frequency is 8.37 eV in the ab plane and 9.20 along c, with a root mean square of 8.66. On their own k-mesh, these sums have 0.37 states per eV and atom at the Fermi level.", "The resistivity times λ is 8.55 × 10⁻¹⁶ Ω m² in the ab plane and 7.03 along c, with a harmonic mean of 7.97.", "The remaining notes are on the crystal's structure and ground state.", "Another structure of this formula, one built by analogy with a form of MgGa₃, in space group Pm-3m, lies 21 meV per atom below the crystal."]}, "run_times": {"this_property": ["r²SCAN single point with band energies, 2 runs (8 atoms, 441 k-points): 11 s (bands at 60 k-points) and 11 s (bands at 152 k-points) on 4 vCPUs (Intel Xeon).", "r²SCAN single point with band energies, 7 runs (8 atoms, 441 k-points): from 6 s (bands at 320 k-points) to 14 s (bands at 1,920 k-points) on 16 vCPUs (Intel Xeon), summing to 69 s.", "BoltzTraP2, band interpolation and Boltzmann transport, 5 runs (8 atoms, 6 bands): from 13 s (330 irreducible k-points) to 46 s (1,920 irreducible k-points) on 4 vCPUs (AMD EPYC), summing to 1.8 min.", "Together these used 27 vCPU-minutes."]}}